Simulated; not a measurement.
{"formula": "LaN", "space_group": "Fm-3m", "property": "relaxed structure and ground state", "method": {"name": "optB86b-vdW", "program": "VASP 6.6.1", "in_general": "The crystal is relaxed with density functional theory in VASP, a plane-wave PAW code, using optB86b-vdW, a nonlocal van der Waals functional, with spin. DFT starts from a learned potential's guess (PET-MAD or PET-OMat) where that lies near the starting structure, and from the starting structure too where the guess goes far. A few collinear magnetic orders are tried wherever a moment survives, and the relaxation keeps the starting symmetry unless such an order lowers it. All this is at 0 K, for perfectly ordered crystals, without zero-point energy, spin–orbit coupling or a Hubbard U. VASP gives the energies, forces and stresses, and our own optimiser moves the atoms and the cell, with the stress corrected for the finite cutoff."}, "structure": {"cell": {"a": 5.278}, "sites": [["La", "4a", 0, 0, 0], ["N", "4b", 0.5, 0.5, 0.5]], "relaxed_in": "optB86b-vdW", "starting_structure": "a measured one from the Crystallography Open Database", "before_relaxation": {"space_group": "Fm-3m", "cell": {"a": 5.29}, "sites": [["La", "4a", 0, 0, 0], ["N", "4b", 0.5, 0.5, 0.5]]}}, "values": {"volume_Å3_per_atom": 18.38, "density_g_per_cm3": 6.91, "formation_energy_eV_per_atom": -1.483, "band_gap_eV": 0.0, "magnetic_order": "none"}, "measured": ["Measured at an unlisted temperature: a = 5.290 Å (Monatshefte für Chemie 111, 1185, 1980; COD 1537959). The relaxed volume is 0.7% smaller."], "notes_on_the_results": {"notes": ["Relaxed LaN: space group Fm-3m, 2 atoms in the primitive cell, 18.38 Å³ per atom, 6.91 g/cm³", "Neighbours: La has 6 N at 2.64 Å and 12 La at 3.73 Å [LaN₆ octahedron]. N has 6 La at 2.64 Å.", "Formation energy: −1.483 eV per atom, from double hcp La (space group P6_3/mmc) and N₂ molecules.", "Magnetism: no moments. No lower state came from starting with parallel spins.", "Band gap (optB86b-vdW): none, as the valence and conduction bands overlap, by at least 0.09 eV. The density of states at the Fermi level, averaged over about 0.1 eV, is 0.07 per eV per atom."]}, "run_times": {"this_calculation": ["VASP, optB86b-vdW single point, 3 runs (2 atoms, light settings): from 15 s (5×5×5 k-mesh, spin-polarised) to 20 s (10×10×10 k-mesh, spin-polarised) on 16 vCPUs, summing to 50 s.", "The learned potential PET-OMat, finite-difference Hessian to precondition DFT's relaxation, 3 runs (2 atoms): 8 to 10 s each on 4 vCPUs (Intel Xeon), summing to 26 s.", "VASP, optB86b-vdW relaxation, 3 runs (2 atoms, 3 steps): from 27 s (7×7×7 k-mesh) to 71 s (14×14×14 k-mesh) on 16 vCPUs, summing to 2.4 min.", "VASP, optB86b-vdW single point with band energies (2 atoms, 11×11×11 k-mesh, bands at 467 k-points): 41 s on 16 vCPUs (AMD EPYC).", "Together these used 65 vCPU-minutes."]}}